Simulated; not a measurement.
{"formula": "Co2Ni", "space_group": "C2/m", "property": "orbital make-up of the electronic states", "method": {"name": "r²SCAN, with Löwdin's projections of the states", "program": "our DFT code", "known_error": "In our tests on 61 crystals, our DFT code and VASP agreed within 0.05 eV on a centre and 1 point on a share nine times in ten, but another choice of orbitals often changes a share by 10 to 60% of itself, and typically moves a centre by 0.1 eV, or by 0.3 for an early metal's d and 0.7 for a metal's p."}, "notes": ["Our DFT code projects the states on free atoms' orbitals, made orthogonal by Löwdin's method, and our own script averages over energy, so counts and shares are approximate.", "A shell's centre is the mean energy of the middle 80% of its filled states, over all its element's atoms, and its marks are the means around their 10% and 90% points. Its count includes its share of the bonds, so a formally empty shell has one too.", "Energies are from the Fermi level, and states are counted down to −12 eV. A shell may have gaps between its marks, so its centre is a mean and needn't be a level. Weight in a distant band can pull a mark far out, and the centre too.", "Densities of states are of both spins, and are converged to about 5%, except beside narrow peaks and in dips. Those at the Fermi level are averaged over about 0.1 eV, so beside a steep edge they take in its tail.", "The rest of the states lies in shells that aren't named, such as most elements' outer s, or in no orbital, as between the atoms. Most metals' empty p shells aren't projected on, so their neighbours' counts and shares take in part of that weight.", "The remaining notes are on the crystal's structure and ground state.", "r²SCAN puts the magnetic metals Cr, Fe and Co too low in energy beside many of their compounds, so one that has been made can seem unstable, most of all where that element is among its competing phases.", "r²SCAN can give a metal moments that are too large, or that the real one lacks, and can choose the wrong order."], "structure": {"cell": {"a": 9.082, "b": 2.459, "c": 5.883, "beta": 104.46}, "sites": [["Co", "4i", 0.0292, 0, 0.3063], ["Co", "4i", 0.3617, 0, 0.9723], ["Ni", "4i", 0.3062, 0, 0.3603]], "relaxed_in": "r²SCAN", "starting_structure": "a calculated one from the Alexandria database"}, "values": {"filled_shells": {"Co 3d": {"electrons_per_atom": 7.8, "centre_eV": -2.82, "lower_mark_eV": -5.0, "upper_mark_eV": -0.9}, "Ni 3d": {"electrons_per_atom": 8.8, "centre_eV": -2.51, "lower_mark_eV": -4.5, "upper_mark_eV": -1.0}}, "states_at_the_fermi_level_per_eV_per_atom": 0.84, "mean_states_per_eV_per_atom_in_ranges_from_the_fermi_level": {"−1.5 to 0 eV": 1.32, "−0.3 to 0 eV": 0.85, "0 to 0.3 eV": 0.82, "0 to 1.5 eV": 1.05}, "shares_at_the_fermi_level_percent": {"Co 3d": 61, "Ni 3d": 27, "the rest": 12}, "states_at_the_fermi_level_per_eV_per_atom_of_its_element": {"Co 3d": 0.78, "Ni 3d": 0.68}}, "ground_state": {"method": "r²SCAN", "program": "our DFT code", "energy_above_hull_meV_per_atom": 34, "magnetic_order": "ferromagnetic"}, "notes_on_the_results": {"notes": ["Within 1.5 eV of the Fermi level the density of states, per eV and atom and averaged over about 0.1 eV, is highest (3.27) at −1.45 eV. It stays above half of that from −2.03 to −1.23 eV, which reaches beyond those 1.5 eV. Within 1.5 eV of the Fermi level it is lowest (0.44) at the upper end of that range.", "The remaining notes are on the crystal's structure and ground state.", "Another structure of this formula, one from Alexandria in space group Cmcm, lies 19 meV per atom below the crystal."]}, "run_times": {"this_property": ["Our DFT code, r²SCAN single point with density of states (6 atoms, 1,350 k-points, 9,408-point k-mesh for the density of states, spin-polarised): 1.8 min on 16 vCPUs (AMD EPYC)."]}}